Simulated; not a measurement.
{"formula": "Na2MgHfS4", "space_group": "P2/m", "property": "band gap", "method": {"name": "HSE06, without phonons or spin–orbit coupling, but for the values that name the coupling", "program": "dft", "known_error": "In our tests on 150 semiconductors to which it gave 1 to 4 eV, HSE06 missed the measured gap by 0.3 eV on average, and was up to about 1 eV too narrow in ionic ones."}, "notes": ["The change that spin–orbit coupling makes to the gap is from HSE06 made self-consistent with it."], "structure": {"cell": {"a": 6.492, "b": 3.747, "c": 6.9, "beta": 108.17}, "sites": [["Na", "1a", 0, 0, 0], ["Na", "1e", 0.5, 0.5, 0], ["Mg", "1f", 0, 0.5, 0.5], ["Hf", "1g", 0.5, 0, 0.5], ["S", "2m", 0.2456, 0, 0.7138], ["S", "2n", 0.2679, 0.5, 0.2811]], "relaxed_in": "r²SCAN", "starting_structure": "a calculated one from the Alexandria database"}, "values": {"band_gap_eV": 2.24, "gap_type": "direct", "valence_top_at": "Γ", "conduction_bottom_at": "Γ", "least_direct_gap_eV": 2.24, "band_gap_with_spin_orbit_eV": 2.21, "least_direct_gap_with_spin_orbit_eV": 2.21}, "ground_state": {"method": "r²SCAN", "program": "dft", "energy_above_hull_meV_per_atom": 10, "band_gap_eV": 1.68, "band_gap_with_spin_orbit_eV": 1.65, "magnetic_order": "none"}, "run_times": {"this_property": ["HSE06 single point with band energies (8 atoms, 54 k-points, bands at 4 k-points): 17 s on 16 vCPUs (Intel Xeon).", "HSE06 single point (8 atoms, 45 k-points): 9 s on 16 vCPUs (Intel Xeon).", "HSE06+SOC single point (8 atoms, 45 k-points): 35 s on 16 vCPUs (Intel Xeon).", "Together these used 16 vCPU-minutes."]}}